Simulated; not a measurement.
{"formula": "Ti2Ag", "space_group": "I4/mmm", "property": "relaxed structure and ground state", "method": {"name": "r²SCAN", "program": "ABINIT 10.8.3", "in_general": "The crystal is relaxed with density functional theory in ABINIT, a plane-wave PAW code, using r²SCAN, a meta-GGA functional, with spin. DFT starts from a learned potential's guess (PET-MAD or PET-OMat) where that lies near the starting structure, and from the starting structure too where the guess goes far. A few collinear magnetic orders are tried wherever a moment survives, and the relaxation keeps the starting symmetry unless such an order lowers it. All this is at 0 K, for perfectly ordered crystals, without zero-point energy, spin–orbit coupling, a Hubbard U or long-range dispersion forces. ABINIT's PAW files are the JTH set, which was made with PBE."}, "structure": {"cell": {"a": 2.94, "c": 11.929}, "sites": [["Ti", "4e", 0, 0, 0.3285], ["Ag", "2a", 0, 0, 0]], "relaxed_in": "r²SCAN", "starting_structure": "a calculated one from the Materials Project", "before_relaxation": {"space_group": "I4/mmm", "cell": {"a": 2.945, "c": 11.824}, "sites": [["Ti", "4e", 0, 0, 0.3285], ["Ag", "2a", 0, 0, 0]]}}, "values": {"volume_Å3_per_atom": 17.19, "density_g_per_cm3": 6.56, "formation_energy_eV_per_atom": -0.05, "band_gap_eV": 0.0, "magnetic_order": "none"}, "notes_on_the_results": {"notes": ["Relaxed Ti₂Ag: space group I4/mmm, 3 atoms in the primitive cell, 17.19 Å³ per atom, 6.56 g/cm³", "Neighbours: Ti has 8 Ti (4 at 2.80 and 4 at 2.94 Å) and 4 Ag at 2.92 Å [cuboctahedron]. Ag has 8 Ti at 2.92 Å and 4 Ag at 2.94 Å [cuboctahedron].", "Formation energy: −0.050 eV per atom, from ω-Ti (space group P6/mmm, lower in r²SCAN than its usual form) and fcc Ag (space group Fm-3m).", "Magnetism: no moments. No lower state came from starting with parallel spins.", "Band gap (r²SCAN): none, so it is a metal. The density of states at the Fermi level, averaged over about 0.1 eV, is 0.56 per eV per atom."]}, "run_times": {"this_calculation": ["ABINIT, r²SCAN single point, 3 runs (3 atoms, light settings): from 79 s (100 k-points, spin-polarised) to 3.0 min (512 k-points, spin-polarised) on 16 vCPUs (AMD EPYC), summing to 5.8 min.", "The learned potential PET-OMat, finite-difference Hessian to precondition DFT's relaxation, 2 runs (3 atoms): 11 to 13 s each on 4 vCPUs (Intel Xeon).", "ABINIT, r²SCAN relaxation, 2 runs (3 atoms): 2.0 min (400 k-points, 2 steps) and 11 min (2,352 k-points, 3 steps) on 16 vCPUs (AMD EPYC).", "ABINIT, r²SCAN single point with band energies (3 atoms, 1,125 k-points, bands at 184 k-points): 3.5 min on 16 vCPUs (AMD EPYC).", "Together these used 5.8 vCPU-hours."]}}